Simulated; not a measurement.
{"formula": "Mg8Pt2Cu", "space_group": "C2/m", "property": "electric field gradients and quadrupole couplings", "method": {"name": "r²SCAN", "program": "dft", "known_error": "These runs use's own PAW data, which differ from the ground state's."}, "notes": ["The gradients are for atoms at rest. Vzz is the tensor's principal value of largest size. A coupling is the size of eQVzz/h, for the isotope's tabulated quadrupole moment Q (Stone, IAEA, INDC(NDS)-0833, 2021). A site's number counts its element's sites in the structure's order.", "Spin–orbit coupling is left out, which can move the gradients at and beside Pt. In our tests it moved some heavy elements' by next to nothing, and Bi's in Bi₂Se₃ by over half.", "We haven't compared a gradient at Pt with measurement, so the known error doesn't cover it."], "caution": "Some of these results are doubtful; see the notes after them.", "structure": {"cell": {"a": 15.346, "b": 4.472, "c": 6.373, "beta": 111.44}, "sites": [["Mg", "4i", 0.1032, 0, 0.4448], ["Mg", "4i", 0.1663, 0, 0.94], ["Mg", "4i", 0.305, 0, 0.7185], ["Mg", "4i", 0.4772, 0, 0.2282], ["Pt", "4i", 0.3196, 0, 0.3154], ["Cu", "2a", 0, 0, 0]], "relaxed_in": "r²SCAN", "starting_structure": "a calculated one from the Alexandria database"}, "values": {"sites": {"Mg1": {"Vzz_1e21_V_per_m2": 2.46, "asymmetry": 0.02, "isotope": "25Mg", "quadrupole_coupling_size_MHz": 11.8, "highest_NQR_line_MHz": 3.55}, "Mg2": {"Vzz_1e21_V_per_m2": -0.59, "asymmetry": 0.46, "isotope": "25Mg", "quadrupole_coupling_size_MHz": 2.82, "highest_NQR_line_MHz": 0.814}, "Mg3": {"Vzz_1e21_V_per_m2": 0.9, "asymmetry": 0.96, "isotope": "25Mg", "quadrupole_coupling_size_MHz": 4.35, "highest_NQR_line_MHz": 1.16}, "Mg4": {"Vzz_1e21_V_per_m2": 1.17, "asymmetry": 0.8, "isotope": "25Mg", "quadrupole_coupling_size_MHz": 5.62, "highest_NQR_line_MHz": 1.54}, "Pt": {"Vzz_1e21_V_per_m2": 6.1, "asymmetry": 0.08, "Vzz_axis": "at 17° to its shortest bond (to Mg)"}, "Cu": {"Vzz_1e21_V_per_m2": -1.43, "asymmetry": 0.85, "isotope": "63Cu", "quadrupole_coupling_size_MHz": 7.59, "highest_NQR_line_MHz": 4.22}}}, "ground_state": {"method": "r²SCAN", "program": "dft", "energy_above_hull_meV_per_atom": 50, "magnetic_order": "none"}, "notes_on_the_results": {"notes": ["By Löwdin's projections in the DFT code, Pt's d orbitals hold 9.53 electrons, and dxy + dx²−y² − (dxz + dyz)/2 − dz² is −0.01, with z along the axis of Vzz. These counts move charge from anions to cations, so they compare only between sites with like neighbours, and to about 0.03 electron. A positive imbalance makes Vzz more positive, but uneven p orbitals, which aren't counted, often outweigh it.", "The gradient at Pt is what is left of large parts that cancel.", "At Mg1, Mg2, Mg3, Mg4 and Cu, a coarser mesh of k-points may change the gradient by up to a quarter, or by 0.04 × 10²¹ V/m² where it is small.", "Where the asymmetry is near 1, Vzz's sign and axis say little."]}, "run_times": {"this_property": ["r²SCAN single point with electric field gradients (11 atoms, 960 k-points): 77 s on 4 vCPUs (Intel Xeon).", "r²SCAN single point with electric field gradients on a coarser k-mesh as a check (11 atoms, 480 k-points): 43 s on 4 vCPUs (Intel Xeon).", "r²SCAN single point (11 atoms, 480 k-points): 15 s on 16 vCPUs (AMD EPYC).", "Together these used 12 vCPU-minutes."]}}